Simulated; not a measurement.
{"formula": "Sc3AuGa3", "space_group": "Imm2", "property": "Bader charges", "method": {"name": "r²SCAN, with Bader's analysis of the density", "program": "our DFT code", "known_error": "In our tests on over 100 crystals, our DFT code's and VASP's mean charges of an element differed by 0.01 e in the median, and by about 0.3 e at most, in perchlorates, where our DFT code's match a calculation with all the electrons."}, "notes": ["Sites are numbered by element in the order of the structure's list, and are given only where an element's atoms differ by 0.05 e or more.", "A Bader charge is not an oxidation state: in a salt it's usually smaller, and in an alloy it also counts how the atoms share the space.", "Our own script averages the atoms' charges, and gives any maximum of the density on a bond between two like atoms of a non-metal or metalloid to those atoms.", "Electrons between the atoms, as in an electride, count as an atom's unless the density has a maximum there.", "The values leave out spin–orbit coupling."], "caution": "The crystal's structure or ground state is in some doubt; see the notes after the results.", "structure": {"cell": {"a": 3.399, "b": 4.248, "c": 18.407}, "sites": [["Sc", "2a", 0, 0, 0], ["Sc", "2a", 0, 0, 0.3906], ["Sc", "2b", 0, 0.5, 0.1947], ["Au", "2b", 0, 0.5, 0.7635], ["Ga", "2a", 0, 0, 0.5492], ["Ga", "2a", 0, 0, 0.8451], ["Ga", "2b", 0, 0.5, 0.627]], "relaxed_in": "r²SCAN", "starting_structure": "a calculated one from the Alexandria database"}, "values": {"mean_charges_e": {"Sc": 1.47, "Au": -1.5, "Ga": -0.97}, "charges_of_unlike_sites_e": {"Sc1": 1.37, "Sc2": 1.45, "Sc3": 1.58, "Ga1": -1.25, "Ga2": -1.0, "Ga3": -0.65}, "mean_basin_volumes_Å3": {"Sc": 12.4, "Au": 26.0, "Ga": 23.2}}, "ground_state": {"method": "r²SCAN", "program": "our DFT code", "energy_above_hull_meV_per_atom": 48, "magnetic_order": "ferromagnetic", "kind_of_order_is_decided_in_this_method": false}, "notes_on_the_results": {"notes": ["The remaining notes are on the crystal's structure and ground state.", "The magnetic order is undecided, since the lowest states are too close to rank with confidence. DFT often gives a metal weak moments that the real one lacks, so this one's may not be real."]}, "run_times": {"this_property": ["Our DFT code, r²SCAN single point with Bader charges (7 atoms, 640 k-points, spin-polarised): 48 s on 16 vCPUs (AMD EPYC)."]}}